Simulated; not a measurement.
{"series": "SiCl3F*, on the clean faces of conductors", "what_changes": "the face", "about": "These values are gathered from the members' own records, and the series may have further members that aren't given here. A pair of members is compared in the methods that have both. The methods disagree on it if two put it in opposite orders, each by more than any stated margin, and it's otherwise too close to tell if one is within that margin. Signs are counted likewise. A percentage is null where the mean size is within the margin. Agreement between methods doesn't show that they're right.", "quantities": [{"quantity": "the energy of SiCl3F(g) → SiCl3F*, in eV", "methods_and_checks": ["Plane-wave PAW DFT. rev-vdW-DF2 made the structures and vibrations, from starts that learned potentials proposed, and r²SCAN+rVV10, optB88-vdW and RPBE are single points on those structures. optB88-vdW is close kin to rev-vdW-DF2, so their agreement shows little, and RPBE has no dispersion, so it binds large fragments too weakly. A star marks what is adsorbed. Each fragment is alone in its cell on a clean face, where a film that grows is crowded and rough. Energies are electronic, with no zero-point energy unless they say so. Against 9 binding energies of H, O and small molecules on Ru, Rh and Ir, derived from measurements, the mean absolute error was 0.33 eV (29% of the mean size) in rev-vdW-DF2, 0.49 (43%) in r²SCAN+rVV10, 0.33 (29%) in optB88-vdW and 0.29 (25%) in RPBE. In rev-vdW-DF2, all of them were too strong. RPBE's error is mostly that of NH₃ and two alkanes, which it binds too weakly or not at all. In rev-vdW-DF2, 7 differences between them of over 0.2 eV (0.61 on average) were 25% off, and 100% had the right sign. So rev-vdW-DF2 missed our pass mark (0.2 eV and 25%, with differences under 50% off and 85% right in sign). Trends between faces are barely tested. No measured case had a halogen, a precursor or a large ligand, or was on Mo or a compound."], "members": [{"member": "C49-TiSi₂(021)", "rev-vdW-DF2": -0.34, "r²SCAN+rVV10": -0.35, "optB88-vdW": -0.44, "RPBE": 0.18}, {"member": "C54-TiSi₂(111)", "rev-vdW-DF2": -0.37, "r²SCAN+rVV10": -0.37, "optB88-vdW": -0.48, "RPBE": 0.2}, {"member": "C54-TiSi₂(131)", "rev-vdW-DF2": -0.76, "r²SCAN+rVV10": -0.8, "optB88-vdW": -0.84, "RPBE": 0.21}, {"member": "CoSi(100)", "rev-vdW-DF2": -0.59, "r²SCAN+rVV10": -0.7, "optB88-vdW": -0.67, "RPBE": 0.27}, {"member": "CoSi₂(110)", "rev-vdW-DF2": -0.4, "r²SCAN+rVV10": -0.48, "optB88-vdW": -0.51, "RPBE": 0.23}, {"member": "CoSi₂(111)", "rev-vdW-DF2": -0.39, "r²SCAN+rVV10": -0.4, "optB88-vdW": -0.5, "RPBE": 0.22}, {"member": "CsCl-type RuSi(110)", "rev-vdW-DF2": -0.4, "r²SCAN+rVV10": -0.49, "optB88-vdW": -0.49, "RPBE": 0.32}, {"member": "HfSi(210)", "rev-vdW-DF2": -0.61, "r²SCAN+rVV10": -0.65, "optB88-vdW": -0.69, "RPBE": 0.18}, {"member": "IrSi(011)", "rev-vdW-DF2": -0.42, "r²SCAN+rVV10": -0.51, "optB88-vdW": -0.53, "RPBE": 0.26}, {"member": "MnP-type RhSi(011)", "rev-vdW-DF2": -0.42, "r²SCAN+rVV10": -0.49, "optB88-vdW": -0.54, "RPBE": 0.27}, {"member": "Mo₃Si(110)", "rev-vdW-DF2": -0.41, "r²SCAN+rVV10": -0.45, "optB88-vdW": -0.52, "RPBE": 0.27}, {"member": "Mo₅Si₃(110)", "rev-vdW-DF2": -0.38, "r²SCAN+rVV10": -0.41, "optB88-vdW": -0.49, "RPBE": 0.21}, {"member": "NbSi₂(10-12)", "rev-vdW-DF2": -0.39, "r²SCAN+rVV10": -0.4, "optB88-vdW": -0.5, "RPBE": 0.21}, {"member": "NiSi(010)", "rev-vdW-DF2": -0.38, "r²SCAN+rVV10": -0.44, "optB88-vdW": -0.48, "RPBE": 0.26}, {"member": "NiSi(111)", "rev-vdW-DF2": -0.39, "r²SCAN+rVV10": -0.42, "optB88-vdW": -0.5, "RPBE": 0.22}, {"member": "NiSi₂(111)", "rev-vdW-DF2": -0.39, "r²SCAN+rVV10": -0.41, "optB88-vdW": -0.5, "RPBE": 0.22}, {"member": "PtSi(011)", "rev-vdW-DF2": -0.38, "r²SCAN+rVV10": -0.42, "optB88-vdW": -0.49, "RPBE": 0.23}, {"member": "TaSi₂(10-12)", "rev-vdW-DF2": -0.4, "r²SCAN+rVV10": -0.41, "optB88-vdW": -0.5, "RPBE": 0.22}, {"member": "Ti₅Si₃(0001)", "note": "It has no spin in r²SCAN+rVV10, which would make the slab a stronger magnet. Its energy includes rev-vdW-DF2's change with spin less the clean slab's, of -0.01 eV. It had the program's warning on its electronic state: unconfirmed state.", "rev-vdW-DF2": -2.38, "r²SCAN+rVV10": -2.39, "optB88-vdW": -2.37, "RPBE": -1.02}, {"member": "ZrSi₂(021)", "rev-vdW-DF2": -0.35, "r²SCAN+rVV10": -0.37, "optB88-vdW": -0.46, "RPBE": 0.21}, {"member": "hexagonal MoSi₂(10-11)", "rev-vdW-DF2": -0.41, "r²SCAN+rVV10": -0.42, "optB88-vdW": -0.52, "RPBE": 0.22}, {"member": "tetragonal MoSi₂(110)", "rev-vdW-DF2": -1.79, "r²SCAN+rVV10": -1.64, "optB88-vdW": -1.81, "RPBE": -0.39}, {"member": "tetragonal MoSi₂(112)", "rev-vdW-DF2": -0.39, "r²SCAN+rVV10": -0.4, "optB88-vdW": -0.49, "RPBE": 0.2}, {"member": "tetragonal WSi₂(112)", "rev-vdW-DF2": -0.4, "r²SCAN+rVV10": -0.41, "optB88-vdW": -0.5, "RPBE": 0.22}, {"member": "δ-Ni₂Si(100)", "rev-vdW-DF2": -0.89, "r²SCAN+rVV10": -1.09, "optB88-vdW": -0.93, "RPBE": 0.12}], "agreement": {"margin": 0.05, "all methods but RPBE": {"on_each_member's_sign": {"agree": 25, "disagree": 0}, "on_each_pair's_order": {"agree": 138, "disagree": 0, "too_close_to_tell": 162}}, "all methods": {"on_each_member's_sign": {"agree": 2, "disagree": 23}, "on_each_pair's_order": {"agree": 78, "disagree": 33, "too_close_to_tell": 189}}, "r²SCAN+rVV10 against rev-vdW-DF2": {"on_each_member's_sign": {"agree": 25, "disagree": 0}, "on_each_pair's_order": {"agree": 139, "disagree": 0, "too_close_to_tell": 161}, "mean_difference": -0.0356, "mean_absolute_difference_as_percent_of_the_mean_size": 8.2, "mean_absolute_difference_in_changes_between_members_as_percent_of_their_mean_size": 16.3}, "optB88-vdW against rev-vdW-DF2": {"on_each_member's_sign": {"agree": 25, "disagree": 0}, "on_each_pair's_order": {"agree": 139, "disagree": 0, "too_close_to_tell": 161}, "mean_difference": -0.0928, "mean_absolute_difference_as_percent_of_the_mean_size": 16.2, "mean_absolute_difference_in_changes_between_members_as_percent_of_their_mean_size": 8.0}, "RPBE against rev-vdW-DF2": {"on_each_member's_sign": {"agree": 2, "disagree": 23}, "on_each_pair's_order": {"agree": 78, "disagree": 12, "too_close_to_tell": 210}, "mean_difference": 0.727, "mean_absolute_difference_as_percent_of_the_mean_size": 125.9, "mean_absolute_difference_in_changes_between_members_as_percent_of_their_mean_size": 61.2}}}]}